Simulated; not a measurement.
{"formula": "Ag2MgSnS4", "space_group": "I-4", "property": "point defect", "of": {"defect": "Al on Mg's site"}, "method": {"name": "HSE06 supercell at one k-point, with the atoms held where r²SCAN left them after a search in PBEsol, and corrected for its size", "program": "VASP 6.6.1, with our DFT code for the band gap and the permittivities, and pydefect 0.10.1 for the correction", "known_error": "Twenty donors' levels were 0.13 eV from measured ones on average, but the eight deeper than 0.1 eV were 0.3 off and the worst 1.2."}, "notes": ["VASP then ran HSE06 on four of the defect's structures and on the perfect cell, with the atoms held. Those are the states that were stable in r²SCAN or might become so, and the hybrid hasn't tested any other charge. The valence-band top is the perfect cell's highest level, moved by r²SCAN's step from its k-point to the true top, and the gap of 1.9 eV is HSE06's by our DFT code. These values leave out spin–orbit coupling, which hardly changes the ground state's gap.", "Only the nearest neighbours are listed, so longer bonds may be left out.", "A shallow level's depth isn't the hybrid's own, since the model takes its mass and permittivity from the study in r²SCAN.", "The remaining notes are on the crystal's structure and ground state.", "r²SCAN puts Cu's and Ag's filled d levels too high, so such a compound's gap is typically 0.6 to 1.1 eV too narrow, and can close."], "structure": {"cell": {"a": 5.84, "c": 11.214}, "sites": [["Ag", "2a", 0, 0, 0], ["Ag", "2c", 0, 0.5, 0.25], ["Mg", "2b", 0, 0, 0.5], ["Sn", "2d", 0, 0.5, 0.75], ["S", "8g", 0.2306, 0.254, 0.6254]], "relaxed_in": "r²SCAN", "starting_structure": "a calculated one from the Alexandria database"}, "values": {"host_band_gap_eV": 1.93, "stable_charges": [1, 0], "further_charges_may_be_stable": true, "transition_levels": [{"charges": "+1/0", "above_valence_band_eV": 1.89, "below_conduction_band_eV": 0.04, "kind": "shallow donor"}]}, "ground_state": {"method": "r²SCAN", "program": "our DFT code", "energy_above_hull_meV_per_atom": 5, "magnetic_order": "none"}, "notes_on_the_results": {"notes": ["Charges from +1 to −3 were calculated, in a supercell of 48 atoms whose images lie 10.8 Å apart. There, at one mean-value k-point, away from Γ, VASP relaxed 19 defect structures with PBEsol, and then, with r²SCAN, the best at each charge that the defect held. A relaxation stops, often at its first step in the second functional, once it is predicted to gain under 4 meV more in the first or 8 meV in the second, and that gain is counted. One that runs out of steps may have up to 50 meV left. The size correction (after Kumagai and Oba) uses a static permittivity of 8.4.", "As the Fermi level rises through the gap, the defect's charge goes from +1 to 0. (+1/0) is shallow: no deeper state of its electron was found, and a hydrogen-like model with a calculated band mass of 0.22 free-electron masses binds it by roughly 0.042 eV. No negative state was found to be stable in the gap (but no starting structure put a second electron into the first one's distortion).", "Counting from the valence-band top, the study from r²SCAN's energies, in the same gap, has (+1/0) at 1.74 eV. That study's energy at a charge of 0 isn't plain r²SCAN's, whose self-interaction tends to spread a carrier. The trapped electron's energy is taken from its orbital, as calculated in the same structure without that carrier. Not all of that study's levels are settled.", "At a charge of +1, it has 4 S at 2.28 Å, where Mg had 4 S at 2.45 Å.", "At a charge of −1 the extra electrons spread widely from each of the search's usual starting structures that settled in PBEsol, whose conduction band lies too low. So three distorted starting structures were relaxed again at a k-point where that band lies 0.38 eV higher. The lowest structure that kept those electrons localised was relaxed in r²SCAN at the usual k-point, and kept them there too."]}, "run_times": {"this_property": ["Our DFT code, r²SCAN single point (8 atoms, 4×4×4 k-mesh): 9 s on 4 vCPUs (Intel Xeon).", "Our DFT code, HSE06 single point (8 atoms, 75 k-points): 37 s on 16 vCPUs (AMD EPYC).", "Our DFT code, r²SCAN single point with band energies (8 atoms, 5×5×5 k-mesh, bands at 4 k-points): 8 s on 4 vCPUs (AMD EPYC).", "Our DFT code, r²SCAN DFPT Γ-point phonons, permittivity and Born charges with their ground state (8 atoms, 128 k-points, further k-points of its own for the field's response): 54 s on 16 vCPUs (AMD EPYC).", "pydefect, finite-size charge corrections, 28 runs: 2 to 4 s each on 4 vCPUs, summing to 81 s.", "Its runs, timed or not, include those on the perfect crystal, and the semilocal search for the defect's structures."]}}